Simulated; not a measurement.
{"material": "amorphous Si₂N₂O", "defect": "Br in place of O", "method": "These results are calculated by density functional theory, in the hybrid HSE06 unless a key names another functional. The film is modelled by 6 periodic cells, with no surface, which were chosen from 32 for a low energy, a wide gap and few dangling bonds. First the learned potential PET-MAD-S 1.6 quenched 1 from the melt at about 60 K/ps, with springs to keep hot anions from pairing; learned NEP potentials quenched 5 from the melt at about 4 K/ps and a chosen density, with springs against gas molecules, and the learned PET-MAD-S 1.6 annealed those. r²SCAN then aged each by keeping whichever of over 100 local disturbances lowered it, and r²SCAN+rVV10 relaxed it to zero stress. Plain r²SCAN then relaxed its atoms once more. Each site is a random O atom of a cell. The film only relaxes about the defect, and isn't melted or annealed with it, so an impurity that was there during growth may be bonded otherwise. Our plane-wave PAW DFT code relaxed each charge at fixed volume and spin, first in r²SCAN (500 eV) from distorted starts and from the neighbouring charges' structures, and then in HSE06 (450 eV) from the best of those, at the k-point (¼, ¼, ¼), with Γ too for the band edges. Spin–orbit coupling and zero-point motion are left out. Charged cells have Kumagai and Oba's correction, and vertical levels that of Gake et al., both in our own code, with the film's dielectric constants from perturbation theory in r²SCAN, at Γ in one to three of its cells.", "known_error": "In our tests, mostly on vacancies, H and main-group guests in oxides and nitrides, a site's thermodynamic level in HSE06 moved by 0.05 eV in VASP at the same structures (root mean square), by 0.2 in a cell four times as large, and by 0.2 with 60% more starts, which moved a mean of six sites by 0.1. Most hardly moved, and a few by 1 eV or more. Those starts moved HSE06's vertical levels by 0.4 eV, and formation energies in both HSE06 and r²SCAN by 0.2, apart from two sites in Si₃N₄. Where we compared them, HSE06's gaps of such cells lay from about 1.5 eV under measured ones (SiO₂ and AlN) to about 1 over (Nb₂O₅), so whether a level near an edge is in a real film's gap isn't settled.", "check_against_measurements": "We found no measured level of an identified defect in an amorphous nitride. In HSE06, eleven vertical levels in amorphous oxides were 0.9 eV from measured absorption, photoemission and detrapping energies (root mean square), which misses our bar of 0.6, though an absorption also has the attraction that these leave out. The error in a change was 1.2 eV, against 2.1 for predicting none. HSE06's thermodynamic levels in two silicate glasses failed against redox potentials in melts: under 80% of pairs were in order, and changes were worse than predicting none. A melt compensates each charge and these cells don't, and the errors follow the defect's charge, by about 1 eV for each unit.", "definitions": "A level is the Fermi level at which two relaxed charges are equal in energy, whatever barrier lies between them. A vertical level keeps the atoms of its first charge, and has no attraction between electron and hole. Each method's edges are its own highest filled and lowest empty levels of the same cell with nothing added. They can be tail states, and they and the film's own traps can lie on the miscoordinated atoms that a fast quench leaves. U is the level at which a charge gains an electron less that at which it loses one. It is given only at sites where every carrier is on or beside the defect, so its mean needn't be the difference of the mean levels. A carrier counts as spread if under about half of it lies in a sphere of 15 atoms' volume. So small a cell can't hold a shallow, hydrogen-like state. A state with no unpaired electron is spin-restricted. Each method has its own state of each charge, which is the lowest that it found, except that one with a spread carrier has to be 0.7 eV lower to count, and one with a carrier trapped elsewhere 0.5 eV. Charges that weren't tried can be lower, as the film itself can trap further carriers. A bond is any contact within 0.45 Å of the covalent radii's sum that no third atom bridges at over 80°. Formation energies have the Fermi level at the method's own valence edge, and exchange atoms with solid Br₂ and O₂ molecules. They leave out what the glass itself gained, where undoing the defect shows a gain. An atom's spin or share is that in its Voronoi cell.", "charges_tried": ["+1", "0", "−1"], "site": "1 of 6", "place_angstrom": [7.38, 7.38, 8.23], "bonds_of_the_O_that_was_there_in_r2scan": "Si at 1.63, Si at 1.63 Å", "the_host_cells_atoms_by_number_of_bonds_in_r2scan": {"N": {"3": 44}, "O": {"2": 22}, "Si": {"4": 44}}, "structure_before_relaxing_made_from_the_r2scan_host": {"lattice_angstrom": [[11.022, -0.137, 0.061], [-0.137, 10.921, 0.035], [0.061, 0.035, 10.791]], "positions_angstrom": {"N1": [3.45, 0.89, 3.95], "N2": [7.99, 3.3, 9.17], "N3": [1.53, 9.65, 4.34], "N4": [6.12, 5.06, 7.89], "N5": [3.49, 0.44, 9.02], "N6": [10.26, 2.83, 3.14], "N7": [5.55, 7.4, 6.23], "N8": [6.37, 1.04, 4.39], "N9": [5.03, 4.61, 10.49], "N10": [3.64, 9.05, 10.58], "N11": [4.93, 0.68, 6.58], "N12": [4.88, 2.7, 8.5], "N13": [4.54, 2.79, 2.05], "N14": [6.62, 2.12, 0.44], "N15": [1.38, 8.79, 1.58], "N16": [0.16, 9.2, 6.72], "N17": [6.08, 4.74, 2.17], "N18": [4.64, 6.94, 9.14], "N19": [0.5, 1.02, 10.42], "N20": [4.67, 9.4, 4.94], "N21": [1.73, 7.89, 9.53], "N22": [10.86, 1.03, 7.78], "N23": [0.22, 6.28, 5.93], "N24": [6.95, 2.76, 6.6], "N25": [2.53, 2.38, 7.16], "N26": [7.3, 9.43, 4.46], "N27": [10.36, 9.59, 9.31], "N28": [8.84, 5.11, 7.34], "N29": [10.56, 7.89, 3.03], "N30": [3.05, 0.75, 0.91], "N31": [2.53, 7.8, 6.18], "N32": [8.3, 6.75, 2.13], "N33": [10.37, 7.36, 0.24], "N34": [9.1, 0.98, 10.05], "N35": [9.21, 7.87, 5.26], "N36": [0.75, 1.43, 5.12], "N37": [8.6, 5.72, 10.04], "N38": [2.05, 6.96, 3.7], "N39": [0.64, 3.85, 7.04], "N40": [9.26, 0.19, 4.24], "N41": [9.79, 4.44, 0.94], "N42": [3.1, 6.57, 0.95], "N43": [4.09, 9.12, 7.78], "N44": [10.11, 7.2, 8.21], "O45": [8.88, 10.09, 6.84], "O46": [9.87, 9.85, 1.2], "O47": [10.54, 3.34, 9.5], "O48": [2.37, 10.61, 6.56], "O49": [6.84, 0.93, 8.58], "O50": [6.06, 7.17, 3.55], "O51": [3.49, 4.93, 3.18], "O52": [5.25, 3.57, 4.64], "O53": [3.29, 4.76, 8.22], "O54": [2.64, 5.07, 5.75], "O55": [0.96, 5.16, 2.22], "O56": [7.74, 3.3, 3.99], "O57": [2.48, 2.73, 9.91], "O58": [1.22, 2.88, 1.32], "O59": [0.76, 0.7, 2.84], "O60": [7.61, 0.08, 2.02], "O61": [5.17, 0.2, 2.26], "O62": [9.73, 3.52, 5.61], "O63": [5.55, 10.76, 10.72], "O64": [5.86, 6.99, 0.84], "O65": [9.43, 5.41, 3.97], "Si66": [5.92, 6.76, 7.84], "Si67": [9.25, 3.81, 4.11], "Si68": [10.39, 4.69, 6.56], "Si69": [5.65, 3.52, 0.91], "Si70": [5.9, 1.73, 7.52], "Si71": [6.59, 2.67, 4.93], "Si72": [6.59, 6.4, 2.18], "Si73": [6.31, 0.56, 1.16], "Si74": [4.82, 4.06, 3.15], "Si75": [1.79, 0.45, 4.12], "Si76": [10.37, 7.54, 6.53], "Si77": [-0.01, 8.1, 9.4], "Si78": [3.89, 10.71, 10.58], "Si79": [7.62, 0.06, 3.66], "Si80": [3.29, 2.1, 8.67], "Si81": [8.79, 9.6, 5.28], "Si82": [3.92, 1.23, 2.32], "Si83": [9.26, 6.14, 0.75], "Si84": [4.81, 4.37, 8.78], "Si85": [4.87, 0.24, 4.88], "Si86": [9.22, 4.12, 10.12], "Si87": [6.03, 8.3, 4.73], "Si88": [10.08, 10.69, 10.61], "Si89": [1.87, 6.44, 5.35], "Si90": [4.15, 8.36, 6.25], "Si91": [1.65, 9.28, 5.99], "Si92": [9.28, 7.0, 3.66], "Si93": [0.86, 2.12, 6.69], "Si94": [7.5, 4.04, 7.65], "Si95": [10.61, 1.26, 3.86], "Si96": [2.34, 4.12, 7.06], "Si97": [3.67, 10.72, 7.55], "Si98": [4.69, 6.29, 10.82], "Si99": [10.53, 1.73, 9.34], "Si100": [10.69, 8.48, 1.47], "Si101": [2.33, 8.04, 0.41], "Si102": [8.66, 6.42, 8.5], "Si103": [7.6, 1.76, 9.76], "Si104": [0.05, 3.86, 1.82], "Si105": [10.28, 10.24, 7.7], "Si106": [1.23, 8.39, 3.25], "Si107": [1.76, 1.75, 0.3], "Si108": [2.42, 5.86, 2.42], "Si109": [3.47, 8.23, 9.07], "Br110": [7.38, 7.38, 8.23]}}, "gap_in_hse06_ev": 5.14, "gap_in_r2scan_ev": 4.16, "levels": [{"charges": "+1/0", "above_valence_edge_in_hse06_ev": 3.18, "below_conduction_edge_in_hse06_ev": 1.96, "above_valence_edge_in_r2scan_ev": 2.39}, {"charges": "0/−1", "above_valence_edge_in_hse06_ev": 2.43, "below_conduction_edge_in_hse06_ev": 2.71, "above_valence_edge_in_r2scan_ev": 1.77}, {"charges": "+1/−1", "above_valence_edge_in_hse06_ev": 2.8, "below_conduction_edge_in_hse06_ev": 2.33, "above_valence_edge_in_r2scan_ev": 2.08}], "vertical_levels": [{"from_charge": "0", "to_charge": "+1", "above_valence_edge_in_hse06_ev": 0.96, "below_conduction_edge_in_hse06_ev": 4.18}, {"from_charge": "0", "to_charge": "−1", "above_valence_edge_in_hse06_ev": 4.19, "below_conduction_edge_in_hse06_ev": 0.94}, {"from_charge": "−1", "to_charge": "0", "above_valence_edge_in_hse06_ev": 0.91, "below_conduction_edge_in_hse06_ev": 4.22}], "u_by_charge_in_hse06_ev": {"0": -0.75}, "states_in_hse06": [{"charge": "+1", "unpaired_electrons": 0, "lowest_of_the_charges_tried_at_fermi_levels": "below 2.80 eV", "formation_energy_in_r2scan_ev": 3.24, "correction_included_in_hse06_ev": 0.42, "bonds_of_the_added_Br": "Si at 2.31, Si at 2.33 Å", "unpaired_electrons_tried_in_either_method": [0], "starts": {"HSE06": 1, "r²SCAN": 7}, "largest_force_ev_per_angstrom": 0.045, "relaxed_positions_of_atoms_that_moved_over_0.15_angstrom": {"Si66": [5.68, 6.73, 7.81], "Si102": [8.85, 6.33, 8.55], "Br110": [7.35, 8.13, 8.57]}}, {"charge": "0", "unpaired_electrons": 1, "carriers": "on or beside the defect", "formation_energy_in_r2scan_ev": 5.63, "bonds_of_the_added_Br": "Si at 2.37, Si at 2.70 Å", "atoms_with_most_spin": [{"atom": "Si102", "spin": 0.34, "from_the_added_atom_angstrom": 2.7, "bonds": "N at 1.69, N at 1.71, N at 1.77, Br at 2.70 Å"}, {"atom": "Br110", "spin": 0.26}, {"atom": "Si66", "spin": 0.14, "from_the_added_atom_angstrom": 2.4, "bonds": "N at 1.73, N at 1.78, N at 1.87, Br at 2.37 Å"}], "unpaired_electrons_tried_in_either_method": [1], "starts": {"HSE06": 1, "r²SCAN": 14}, "largest_force_ev_per_angstrom": 0.037, "relaxed_positions_of_atoms_that_moved_over_0.15_angstrom": {"Si66": [6.01, 6.84, 7.95], "Br110": [7.16, 8.61, 9.03]}}, {"charge": "−1", "unpaired_electrons": 0, "carriers": "on or beside the defect", "lowest_of_the_charges_tried_at_fermi_levels": "above 2.80 eV", "formation_energy_in_r2scan_ev": 7.39, "correction_included_in_hse06_ev": 0.12, "bonds_of_the_added_Br": "Si at 2.65 Å", "shortest_new_or_shortened_unbridged_contacts_between_the_films_cations": ["Si66–Si102 at 2.38 Å"], "unpaired_electrons_tried_in_either_method": [0, 2], "starts": {"HSE06": 1, "r²SCAN": 28}, "largest_force_ev_per_angstrom": 0.023, "relaxed_positions_of_atoms_that_moved_over_0.15_angstrom": {"N7": [5.69, 7.46, 6.31], "N27": [10.52, 9.62, 9.29], "Si66": [6.14, 6.74, 7.9], "Si102": [8.43, 6.6, 8.52], "Br110": [7.57, 8.77, 9.78]}}]}